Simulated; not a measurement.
{"formula": "Y2Fe17C3", "space_group": "R-3m", "property": "phonon-limited electrical resistivity", "method": {"name": "Harmonic phonons and their coupling to each spin's electrons by linear response in PBEsol, without spin–orbit coupling, and then the Boltzmann equation with the spins held in the ground state's order, whose result our own script scales to the converged plasma energies", "program": "dft", "known_error": "It leaves out magnons and disorder of the spins, and in our tests it gave 0.24 to 0.79 times the measured resistivities of seven magnets that are ordered at 300 K, and Fe's current a polarisation of 21%, against 77% measured in a film (arXiv:2412.20531)."}, "notes": ["The mesh of phonons stands for a supercell 12 Å wide.", "The current is shared between the spins by Ziman's formula, as if only phonons scattered, and no collision flipped a spin.", "Magnons and disorder of the spins are left out. They add to the resistivity and mix the two spins' currents, the more so the nearer the ordering temperature is, which isn't calculated here.", "A magnet's phonons are interpolated plainly, with no correction from the mesh for the Fermi surface, which can put λ a fifth or more off.", "These numbers are for spins that are held in order, which can itself make directions differ. If the real crystal orders only below 300 K, or not at all, then at 300 K its current isn't polarised, and any disordered moments may scatter more than the phonons do.", "It's in PBEsol since we don't run r²SCAN's linear response on magnets.", "The remaining notes are on the crystal's structure and ground state.", "r²SCAN puts the magnetic metals Cr, Fe and Co too low in energy beside many of their compounds, so one that has been made can seem unstable, most of all where that element is among its competing phases.", "r²SCAN can give a metal moments that are too large, or that the real one lacks, and can choose the wrong order."], "caution": "Some of these results are doubtful; see the notes after them.", "values": {"resistivity_300K_microohm_cm": 94, "resistivity_by_axis_300K_microohm_cm": {"a": 100, "c": 84}, "current_weighted_mean_free_path_300K_nm": 2.8, "currents_spin_polarisation_towards_the_majority_percent": 82, "largest_size_of_that_polarisation_along_any_direction_percent": 84, "carriers_by_spin": {"majority": {"plasma_energy_eV": 1.9, "states_at_fermi_level_per_eV_per_atom": 0.4, "electron_phonon_coupling_lambda": 0.31, "transport_electron_phonon_coupling": 0.32}, "minority": {"plasma_energy_eV": 1.1, "states_at_fermi_level_per_eV_per_atom": 0.67, "electron_phonon_coupling_lambda": 1.07, "transport_electron_phonon_coupling": 1.06}}}, "structure": {"cell": {"a": 8.713, "c": 12.534}, "sites": [["Y", "6c", 0, 0, 0.3419], ["Fe", "6c", 0, 0, 0.0961], ["Fe", "9d", 0.5, 0, 0.5], ["Fe", "18f", 0.2835, 0, 0], ["Fe", "18h", 0.1626, 0.8374, 0.1795], ["C", "9e", 0.5, 0, 0]], "relaxed_in": "r²SCAN", "starting_structure": "a calculated one from the Materials Project"}, "ground_state": {"method": "r²SCAN", "program": "dft", "energy_above_hull_meV_per_atom": 49, "magnetic_order": "ferromagnetic"}, "notes_on_the_results": {"notes": ["The values aren't for the structure given, but for the one to which it relaxes again in PBEsol, where its volume is 7.7% smaller. The moments within its atoms' spheres are 30% below the ground state's, and its net moment is 30.96 μB per formula unit, against the ground state's 41.98.", "The resistivity that is given without an axis is the inverse of the conductivity's mean over directions, any mean free path is a mean too, and each plasma energy a root mean square. The mean free path is so short that a real crystal's resistivity would begin to saturate.", "Any mean free path isn't scaled to the converged plasma energies, and its convergence wasn't checked. With an eighth of the points on the mesh for the Fermi surface, the resistivity differs by up to 7%. For any spin that carries much of the current, the full mesh's density of states is within 3% of the converged one. The phonons' own mesh wasn't refined. The phonons were calculated directly at none of the wavevectors that would double the primitive cell, so an instability there could be missed."]}, "run_times": {"this_property": ["PBEsol single point (22 atoms, 50 k-points, spin-polarised): 9 s on 4 vCPUs (AMD EPYC).", "PBEsol single point (22 atoms, 400 k-points, spin-polarised): 27 s on 16 vCPUs (Intel Xeon).", "PBEsol relaxation (22 atoms, 175 k-points, spin-polarised, 7 steps): 32 s on 16 vCPUs (Intel Xeon).", "PBEsol DFPT electron–phonon coupling with its ground state and Boltzmann resistivity (22 atoms, 243 k-points, 9-point q-mesh, 4,608-point fine k- and q-mesh, spin-polarised): 8.3 h on 60 vCPUs (Intel Xeon).", "Together these used 496 vCPU-hours."]}}